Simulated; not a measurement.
{"formula": "ZnMnAsO6", "space_group": "P-31c", "property": "magnetic moments under pressure", "method": {"name": "r²SCAN+U (U = 1.7 eV on Mn), from cells of slightly less and more volume with the shape and atoms relaxed, at 0 K", "program": "dft", "known_error": "In our tests of r²SCAN on three strongly magnetic metals, the net moment's fall with pressure was within 12% of the measured one in two of them, but three times too small in YFe₂, and in 29 crystals whose d ln m/d ln V was 1 or more, another meta-GGA found no magnetic order in half, and typically differed by a factor of two in the rest."}, "notes": ["The remaining notes are on the crystal's structure and ground state.", "r²SCAN+U can choose the wrong magnetic order, or give one to a crystal that really has none."], "caution": "The crystal's structure or ground state is in some doubt; see the notes after the results.", "values": {"log_moment_slope_with_log_volume": 0.54, "hydrostatic_bulk_modulus_GPa": 154}, "structure": {"cell": {"a": 4.853, "c": 8.722}, "sites": [["Zn", "2b", 0, 0, 0], ["Mn", "2c", "1/3", "2/3", 0.25], ["As", "2d", "2/3", "1/3", 0.25], ["O", "12i", 0.0088, 0.3633, 0.6352]], "relaxed_in": "r²SCAN+U (U = 1.7 eV on Mn)", "starting_structure": "a calculated one from the Alexandria database"}, "ground_state": {"method": "r²SCAN+U", "program": "dft", "energy_above_hull_meV_per_atom": 101, "magnetic_order": "ferromagnetic"}, "notes_on_the_results": {"notes": ["With 2% less and more volume (steps of 0.02 in ln V), and the shape and atoms relaxed, in the same magnetic order, the pressure changes by +3.24 and −2.94 GPa, which is a bulk modulus of 154 GPa. Each 1% of volume changes a by 0.20% and c by 0.60%.", "The integral of the spin density's size, which is 0.44 μB per atom, changes by −1.08% when squeezed and by +1.07% when stretched, so d ln m/d ln V is 0.54. The net moment doesn't change.", "The remaining notes are on the crystal's structure and ground state.", "The crystal comes out as a metal with its U, which suits insulators: a U favours moments, and an order of charges or orbitals that would open a gap can be missed."]}, "run_times": {"this_property": ["r²SCAN+U relaxation in a fixed cell, 5 runs (18 atoms, 600 k-points, spin-polarised): from 27 s (1 step) to 66 s (3 steps) on 16 vCPUs (Intel Xeon), summing to 4.2 min."]}}